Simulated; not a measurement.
{"series": "Reduction of Cu(II) with n × catecholate, at a net charge of +2 − 2n, to Cu(I), with no proton", "what_changes": "the number of ligands, n", "about": "These values are gathered from the members' own records, and the series may have further members that aren't given here. A pair of members is compared in the methods that have both. The methods disagree on it if two put it in opposite orders, each by more than any stated margin, and it's otherwise too close to tell if one is within that margin. Signs are counted likewise. A percentage is null where the mean size is within the margin. Agreement between methods doesn't show that they're right.", "quantities": [{"quantity": "standard potential against the hydrogen electrode, in V, with 12 outer waters", "methods_and_checks": ["Single points in def2-TZVPD and SMD water, with any CCSD(T) in a local approximation (DLPNO) and near its basis limit, on B3LYP-D4's structures and vibrations of the lowest forms that a learned potential proposed, at 25 °C. Any CCSD(T) has ωB97M-V's outer waters. All methods share their arrangements, which scatter by about 6 kJ/mol a solute, so small differences between members may be chance. Against 76 potentials that were measured, or follow from measured constants, ωB97M-V's values with 12 outer waters were 0.20 V off on average (34% of their mean size), with a mean error of +0.12. The other methods' average misses were: PBE0-D3(BJ) 0.19, r²SCAN-D4 0.31, CCSD(T) 0.08 (on 12). Between like-charged cases that differ only in the ion or the ligand, the 104 changes were off by 35% of their measured mean size, and 96% of the 83 of 0.2 V or more had the right sign. Within one oxidation state, the 46 changes were off by 14% of their measured mean size, and 100% of the 35 of 0.2 V or more had the right sign. The check of ωB97M-V, whose marks were 0.3 V, 50% and 85%, was passed."], "members": [{"member": "n = 1", "note": "[Cu(C₆H₄O₂)(H₂O)₂] + e⁻ ⇌ [Cu(C₆H₅O₂)(OH)]⁻ + H₂O. Its record lists a doubt.", "ωB97M-V": -0.16, "PBE0-D3(BJ)": -0.14, "r²SCAN-D4": -0.42}, {"member": "n = 2", "note": "[Cu(C₆H₄O₂)₂]²⁻ + e⁻ ⇌ [Cu(C₆H₄O₂)₂]³⁻.", "ωB97M-V": -0.94, "PBE0-D3(BJ)": -0.82, "r²SCAN-D4": -1.06}], "agreement": {"margin": 0.05, "all methods": {"on_each_member's_sign": {"agree": 2, "disagree": 0}, "on_each_pair's_order": {"agree": 1, "disagree": 0}}, "PBE0-D3(BJ) against ωB97M-V": {"on_each_member's_sign": {"agree": 2, "disagree": 0}, "on_each_pair's_order": {"agree": 1, "disagree": 0}, "mean_difference": 0.07, "mean_absolute_difference_as_percent_of_the_mean_size": 12.7, "mean_absolute_difference_in_changes_between_members_as_percent_of_their_mean_size": 12.8}, "r²SCAN-D4 against ωB97M-V": {"on_each_member's_sign": {"agree": 2, "disagree": 0}, "on_each_pair's_order": {"agree": 1, "disagree": 0}, "mean_difference": -0.19, "mean_absolute_difference_as_percent_of_the_mean_size": 34.5, "mean_absolute_difference_in_changes_between_members_as_percent_of_their_mean_size": 17.9}}}, {"quantity": "standard potential against the hydrogen electrode, in V, with no outer waters", "methods_and_checks": ["Single points in def2-TZVPD and SMD water, with any CCSD(T) in a local approximation (DLPNO) and near its basis limit, on B3LYP-D4's structures and vibrations of the lowest forms that a learned potential proposed, at 25 °C. Each species' form was chosen by ωB97M-V, allowing for outer waters, and so needn't be its lowest without them, or in another method. Against 76 potentials that were measured, or follow from measured constants, ωB97M-V's values with no outer waters were 0.47 V off on average (83% of their mean size), with a mean error of +0.43. The other methods' average misses were: PBE0-D3(BJ) 0.36, r²SCAN-D4 0.27, LC-ωPBE-D3(BJ) 0.44, CCSD(T) 0.29 (on 12). Between like-charged cases that differ only in the ion or the ligand, the 104 changes were off by 29% of their measured mean size, and 99% of the 83 of 0.2 V or more had the right sign. Within one oxidation state, the 46 changes were off by 18% of their measured mean size, and 100% of the 35 of 0.2 V or more had the right sign. The check of ωB97M-V, whose marks were 0.3 V, 50% and 85%, was missed."], "members": [{"member": "n = 1", "note": "[Cu(C₆H₄O₂)(H₂O)₂] + e⁻ ⇌ [Cu(C₆H₅O₂)(OH)]⁻ + H₂O. For [Cu(C₆H₄O₂)(H₂O)₂]: Its C₆H₄O₂ has a spin population of 1.0 in ωB97M-V, and so is largely a radical. The centre's oxidation state is only formal. Its record lists a doubt.", "ωB97M-V": 0.37, "PBE0-D3(BJ)": 0.19, "r²SCAN-D4": -0.04, "LC-ωPBE-D3(BJ)": 0.29}, {"member": "n = 2", "note": "[Cu(C₆H₄O₂)₂]²⁻ + e⁻ ⇌ [Cu(C₆H₄O₂)₂]³⁻.", "ωB97M-V": -1.3, "PBE0-D3(BJ)": -1.53, "r²SCAN-D4": -1.61, "LC-ωPBE-D3(BJ)": -1.4}], "agreement": {"margin": 0.05, "all methods": {"on_each_member's_sign": {"agree": 1, "disagree": 0, "too_close_to_tell": 1}, "on_each_pair's_order": {"agree": 1, "disagree": 0}}, "PBE0-D3(BJ) against ωB97M-V": {"on_each_member's_sign": {"agree": 2, "disagree": 0}, "on_each_pair's_order": {"agree": 1, "disagree": 0}, "mean_difference": -0.205, "mean_absolute_difference_as_percent_of_the_mean_size": 24.6, "mean_absolute_difference_in_changes_between_members_as_percent_of_their_mean_size": 3.0}, "r²SCAN-D4 against ωB97M-V": {"on_each_member's_sign": {"agree": 1, "disagree": 0, "too_close_to_tell": 1}, "on_each_pair's_order": {"agree": 1, "disagree": 0}, "mean_difference": -0.36, "mean_absolute_difference_as_percent_of_the_mean_size": 43.1, "mean_absolute_difference_in_changes_between_members_as_percent_of_their_mean_size": 6.0}, "LC-ωPBE-D3(BJ) against ωB97M-V": {"on_each_member's_sign": {"agree": 2, "disagree": 0}, "on_each_pair's_order": {"agree": 1, "disagree": 0}, "mean_difference": -0.09, "mean_absolute_difference_as_percent_of_the_mean_size": 10.8, "mean_absolute_difference_in_changes_between_members_as_percent_of_their_mean_size": 1.2}}}]}